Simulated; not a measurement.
{"formula": "MnCo2", "space_group": "Cmcm", "property": "relaxed structure and formation energy", "method": {"name": "r²SCAN", "program": "dft", "known_error": "On magnetic metals in our tests, it missed measured formation enthalpies by 0.08 eV per atom and volumes by 2% on average. Its competing phases and elements may have used any of our builds. Put on one zero, their energies agreed within 0.13 meV per atom in nine of ten, but about one magnetic run in fifty ended in another state."}, "notes": ["A learned potential took the relaxation's first steps, and DFT finished it. No distortion of lower symmetry was looked for, except any that an order of spins or orbitals brings, so the crystal may be unstable against one.", "The hull is built from a list of measured and predicted phases of these elements, in the same method. Most of those were relaxed by a learned potential and then loosely by DFT, which in a few left the potential's cell as it was.", "In our tests the cohesive energies of 22 transition metals missed by 0.4 eV per atom on average, and a compound carries its elements' errors in proportion.", "The states at the Fermi level are averaged over about 0.1 eV.", "A label such as Co1 counts that element's sites, in the structure's order.", "The formation energy is relative to antiferromagnetic δ-Mn (lower in r²SCAN than its usual form) and ferromagnetic fcc Co (lower in r²SCAN than its usual form).", "r²SCAN puts the magnetic metals Cr, Fe and Co too low in energy beside many of their compounds, so one that has been made can seem unstable, most of all where that element is among its competing phases. In our tests, the formation energies of CoSb, Co₂P, Zr₂Co, HfCo₂, FeGe, FeSi and Cr₃Si lay about 0.1 to 0.2 eV per atom above measured ones, but those of Pt's alloys with Cr or Fe (CrPt₃, FePt, FePt₃ and Fe₃Pt) lay about as far below.", "r²SCAN can give a metal moments that are too large, or that the real one lacks, and can choose the wrong order.", "r²SCAN's large moments on Mn made several metals' volumes over 5% too large in our tests."], "caution": "Some of these results are doubtful; see the notes after them.", "values": {"formation_energy_eV_per_atom": -0.135, "energy_above_hull_meV_per_atom": 16, "cohesive_energy_eV_per_atom": 4.36, "band_gap_eV": 0.0, "states_at_fermi_level_per_eV_per_atom": 0.44, "unenhanced_sommerfeld_coefficient_mJ_per_K2_per_mol_of_atoms": 1.04, "density_g_per_cm3": 8.17, "volume_Å3_per_atom": 11.71, "magnetic_order": "ferromagnetic", "kind_of_order_is_decided_in_this_method": true, "net_moment_μB_per_formula_unit": 7.04, "dimensions_of_bonding": 3, "is_polar": false, "nearest_neighbours_Å": {"Co–Co": 2.38, "Mn–Co": 2.47}, "neighbours": {"Mn": "10 Co at 2.47 to 2.85 Å and 4 Mn (2 at 2.83 and 2 at 2.85 Å)", "Co1": "6 Co (2 at 2.38 and 4 at 2.85 Å) and 6 Mn (4 at 2.47 and 2 at 2.52 Å)", "Co2": "10 Co (2 at 2.38, 4 at 2.47 and 4 at 2.85 Å) and 4 Mn (2 at 2.55 and 2 at 2.85 Å)"}, "lowest_mixture_of_other_formulas": [{"formula": "Mn2Co", "space_group": "I4/mmm", "share_of_atoms": 0.5, "formation_energy_eV_per_atom": -0.227, "structure_is_from": "our own calculations"}, {"formula": "Co", "share_of_atoms": 0.5}], "energy_above_that_mixture_meV_per_atom": -21}, "structure": {"cell": {"a": 2.849, "b": 12.211, "c": 4.041}, "sites": [["Mn", "4c", 0, 0.0811, 0.25], ["Co", "4c", 0, 0.4108, 0.25], ["Co", "4c", 0, 0.7544, 0.25]], "relaxed_in": "r²SCAN", "before_relaxation": {"source": "a calculated one from the Alexandria database", "space_group": "Cmcm", "cell": {"a": 2.461, "b": 12.932, "c": 3.951}, "sites": [["Mn", "4c", 0, 0.1118, 0.25], ["Co", "4c", 0, 0.4457, 0.25], ["Co", "4c", 0, 0.7775, 0.25]]}}, "notes_on_the_results": {"notes": ["The crystal's relaxation moved far from the starting structure.", "The crystal lies 16 meV per atom above another structure of this formula, one from our own calculations in space group Cmmm. That structure has a formation energy of −0.151 eV per atom and 11.6 Å³ per atom, and is listed with 6 atoms in its primitive cell. On its own mesh of k-points, that structure's gap is zero in r²SCAN."]}, "run_times": {"relaxation_and_ground_state": ["The learned potential PET-OMat, first guess at the structure, which DFT may not use (6 atoms): 10 s on 4 vCPUs (Intel Xeon).", "r²SCAN single point, 22 runs (spin-polarised): from 5 s (6 atoms, 162 k-points) to 30 s (6 atoms, 1,296 k-points) on 4 vCPUs, summing to 5.5 min.", "r²SCAN single point, 20 runs (12 atoms, spin-polarised): from 6 s (240 k-points, light settings) to 18 s (594 k-points) on 16 vCPUs, summing to 3.2 min.", "r²SCAN relaxation, 5 runs (spin-polarised): from 9 s (6 atoms, 560 k-points, 5 steps) to 25 s (12 atoms, 594 k-points, 4 steps) on 16 vCPUs, summing to 84 s.", "r²SCAN relaxation, with its SCF unconverged (6 atoms, 560 k-points, spin-polarised, 7 steps): 4.8 min on 16 vCPUs (Intel Xeon).", "r²SCAN relaxation (6 atoms, 560 k-points, spin-polarised, 22 steps): 22 min on 16 vCPUs (Intel Xeon).", "r²SCAN single point (6 atoms, 480 k-points, spin-polarised, light settings): 4.7 min on 4 vCPUs (Intel Xeon).", "r²SCAN single point with band energies (6 atoms, 1,296 k-points, bands at 491 k-points, spin-polarised): 20 s on 16 vCPUs (AMD EPYC).", "Together these used 9.3 vCPU-hours."]}}